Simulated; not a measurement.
{"formula": "Y2MgRu5B2", "space_group": "P4/mbm", "property": "electric field gradients and quadrupole couplings", "method": {"name": "r²SCAN", "program": "dft", "known_error": "In our tests on 74 crystals, 83 quadrupole couplings of various elements lay typically 10% from the measured ones, and within 25% four times in five, though small ones can be far off."}, "notes": ["The gradients are for atoms at rest. Vzz is the tensor's principal value of largest size. A coupling is the size of eQVzz/h, for the isotope's tabulated quadrupole moment Q (Stone, IAEA, INDC(NDS)-0833, 2021). A site's number counts its element's sites in the structure's order."], "caution": "Some of these results are doubtful; see the notes after them.", "structure": {"cell": {"a": 9.625, "c": 3.126}, "sites": [["Y", "4g", 0.1757, 0.6757, 0], ["Mg", "2a", 0, 0, 0], ["Ru", "2c", 0, 0.5, 0.5], ["Ru", "8j", 0.0705, 0.2236, 0.5], ["B", "4g", 0.3764, 0.8764, 0]], "relaxed_in": "r²SCAN", "starting_structure": "a calculated one from the Alexandria database"}, "values": {"sites": {"Y": {"Vzz_1e21_V_per_m2": 10.4, "asymmetry": 0.38}, "Mg": {"Vzz_1e21_V_per_m2": -0.46, "asymmetry": 0.0, "isotope": "25Mg", "quadrupole_coupling_size_MHz": 2.22, "highest_NQR_line_MHz": 0.665}, "Ru1": {"Vzz_1e21_V_per_m2": -8.66, "asymmetry": 0.58, "isotope": "101Ru", "quadrupole_coupling_size_MHz": 96.3, "highest_NQR_line_MHz": 27.3}, "Ru2": {"Vzz_1e21_V_per_m2": 4.79, "asymmetry": 0.28, "isotope": "101Ru", "quadrupole_coupling_size_MHz": 53.3, "highest_NQR_line_MHz": 15.7}, "B": {"Vzz_1e21_V_per_m2": 0.28, "asymmetry": 0.23, "Vzz_axis": "at right angles to c", "isotope": "11B", "quadrupole_coupling_size_MHz": 0.272, "highest_NQR_line_MHz": 0.137}}}, "ground_state": {"method": "r²SCAN", "program": "dft", "energy_above_hull_meV_per_atom": 94, "magnetic_order": "none"}, "notes_on_the_results": {"notes": ["By Löwdin's projections, B's p orbital along the axis of Vzz holds 0.83 electrons, and the two across it 0.85 each on average. These counts move charge from anions to cations, so they compare only between sites with like neighbours, and to about 0.03 electron. In our tests an imbalance of under 0.2 electron followed the gradient poorly.", "At Y, Mg, Ru1 and Ru2, a coarser mesh of k-points may change the gradient by up to a quarter, or by 0.04 × 10²¹ V/m² where it is small."]}, "run_times": {"this_property": ["r²SCAN single point with electric field gradients, 2 runs (20 atoms): 15 s (324 k-points) and 21 s (640 k-points) on 16 vCPUs (Intel Xeon).", "r²SCAN single point (20 atoms, 324 k-points): 22 s on 16 vCPUs (Intel Xeon).", "Together these used 15 vCPU-minutes."]}}